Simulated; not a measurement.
{"material": "rutile TiO₂ with 1 Bi for Ti and 1 F for O in 8 formula units, in the lowest arrangement found, stress-free", "wanted": "its permittivity, soft modes and gap, as a capacitor's dielectric", "series": ["rutile TiO₂ with 1 M for Ti and 1 F for O in 8 formula units, in the lowest arrangement found, stress-free: M changes", "rutile TiO₂ with 1 Bi for Ti in 8 formula units, made neutral, in the lowest arrangement found, stress-free: what makes it neutral changes", "rutile TiO₂ with n times 1 Bi for Ti and 1 F for O, in the lowest arrangement found, stress-free: the share changes"], "method": "Plane-wave PAW DFT in VASP 6.6.1 (a patched build, r10 and r13), at 0 K and without spin, in a neutral periodic cell, Ti₇BiO₁₅F. It has a cutoff of 600 eV, mostly the GW potentials, a correction for Pulay stress, and 16 k-points, moved a quarter of a step off Γ. The learned potential PET-MAD relaxed all 5 distinct arrangements of the added and missing atoms. It then searched for distortions from 184 shaken starts, and PBEsol relaxed its lowest 6 minima and went on from the lowest. The arrangements had two searches, of which the second and longer favoured symmetric ones, and replaced the first only if PBEsol put it 3 meV per formula unit lower. Each functional relaxed the atoms and the lattice itself, and went on downhill wherever a vibration at Γ was unstable, alone or with a strain, whose stiffness was taken from the learned potential. So only distortions with this cell's period were tried. PBEsol had put another form of the rutile cell, with 2.5% less volume, within 18 meV per formula unit of its own, so r²SCAN+rVV10 and the LDA then relaxed it too. That gave no minimum of this phase over 0.5 meV per formula unit below the one that each functional already had, which may be such a form itself. Force constants are by central differences: along all 69 directions in PBEsol, and along the soft and polar ones (14 in r²SCAN+rVV10 and 18 in the LDA) in the others, with PBEsol's between the rest. Optical permittivities and Born charges are by perturbation theory, which VASP doesn't have for meta-GGAs. So each permittivity that is labelled r²SCAN+rVV10 has that functional's structure and forces, but PBEsol's optical part and Born charges on that structure. For fields of 1 MV/cm, the atoms are relaxed at fixed strain under the field's forces on their zero-field Born charges, with the symmetry that the field leaves. Gaps are on a finer mesh through Γ. A hybrid's is for the r²SCAN+rVV10 structure, as PBEsol's gap there plus the hybrid's change from it on a coarse mesh. The dielectric-dependent hybrid is PBE0 with its share of exact exchange set to 1 over PBEsol's mean optical permittivity there.", "definitions": "Permittivities are relative and at fixed strain, for one domain with classical ions at 0 K, and have no part from moving walls, hopping defects or carriers. a, b and c are the conventional axes of the ideal rutile structure, as this cell deforms them. Where it shears them, values along a, b and c are along the three perpendicular directions that lie nearest to them. A mean is a third of the trace. A numerical range is for every force constant being 0.1 eV/Å² stiffer or softer, and a permittivity is given as over a value where a direction that carries a dipole is too flat to resolve. The permittivity between two fields is the change in electric displacement over the change in field, each applied to the relaxed cell. An axis's soft mode is the lowest transverse vibration that gives at least a tenth of the ions' permittivity along it, or else the one that gives most. Where several give about a tenth, a slight change in the forces can change which that is. A negative frequency is an imaginary one. A polar distortion is one that allows a polarisation which the ions on their ideal sites wouldn't, and may be only a dopant's off-centring. Shifts are from the nearest ideal sites, less the anions' mean shift. Their polarisation has no part from the electrons, and includes that of the atoms that move around a dopant or vacancy, which isn't ferroelectricity. Space groups hold within 0.012 Å, and coordinations are Hoppe's effective ones. A cell's framework is the bonds of the cations on Ti's sites, up to 1.3 times each one's mean length. The cell counts as its phase while it keeps most of the ideal framework's bonds, gains few others, and keeps roughly its shape, so it may be tilted, distorted, or rebuilt around a dopant.", "known_errors": ["Against measurements, where the first method is judged by marks that were set beforehand. In these checks alone, a cell with any polar distortion counts as having a 1/ε of 0, since none of the measured crystals is ferroelectric.", "1/ε of rutile, anatase, SnO₂ and GeO₂ at room temperature, in r²SCAN+rVV10, PBEsol and the LDA: 7 values are off by a mean 27%, 31% and 21%, or with signs −23%, −31% and −19% (mark 20%). That misses.", "1/ε of rutile, titanates and BaZrO₃ under 50 K, in r²SCAN+rVV10, PBEsol and the LDA: 6 values are off by a mean 32%, 49% and 31%, or with signs −27%, −49% and −2.7% (mark 20%). That misses.", "1/ε between undoped oxides or their axes, in r²SCAN+rVV10, PBEsol and the LDA: 20 changes are off by 23%, 24% and 26% of their mean size (mark 50%); the sign is right in 20, 20 and 20 of 20 (mark 80%). That passes. Scored again afterwards, with each polar cell's own permittivity: 20 changes are off by 24%, 26% and 26% of their mean size; the sign is right in 20, 19 and 20 of 20.", "1/ε with doping or alloying, in rutile, perovskites and MgO, where Al in rutile has only a sign, in r²SCAN+rVV10, PBEsol and the LDA: 7 changes are off by 132%, 122% and 136% of their mean size (mark 50%); the sign is right in 8, 5 and 7 of 10 (mark 80%). That misses. Scored again afterwards, with each polar cell's own permittivity: 7 changes are off by 62%, 72% and 63% of their mean size; the sign is right in 8, 6 and 7 of 10.", "SrTiO₃'s permittivity between ±1 MV/cm at room temperature, from a fit that is probably extrapolated, and which of two directions in rutile a field lowers more, in r²SCAN+rVV10, PBEsol and the LDA: 1 value is off by 39%, 54% and 17%, or with signs 39%, 54% and 17% (mark 30%); the sign is right in 1, 1 and 1 of 1 (mark 100%). That misses.", "Undoped oxides' soft modes at room temperature, in r²SCAN+rVV10, PBEsol and the LDA: 11 values are off by a mean 17%, 27% and 15%, or with signs −14%, −27% and −9% (mark 15%). That misses.", "Undoped oxides' lattice constants at room temperature, in r²SCAN+rVV10, PBEsol and the LDA: 12 values are off by a mean 0.2%, 0.3% and 1.2%, or with signs −0.2%, −0.3% and −1.2% (mark 0.5%). That passes.", "Undoped oxides' optical permittivity, which for the first method is PBEsol's on its structure, in r²SCAN+rVV10, PBEsol and the LDA: 7 values are off by a mean 15%, 16% and 15%, or with signs 15%, 16% and 15% (mark 10%). That misses.", "Undoped oxides' gaps, mostly optical ones, in HSE06, the dielectric-dependent hybrid, r²SCAN+rVV10, PBEsol and the LDA: 18 values are off by a mean 8%, 6%, 29%, 42% and 40%, or with signs −2.6%, 3.0%, −29%, −42% and −40% (mark 10%); 11 changes are off by 38%, 20%, 38%, 48% and 43% of their mean size (mark 50%); the sign is right in 10, 11, 10, 9 and 10 of 11 (mark 80%). That passes.", "Undoped rutile TiO₂ is much too soft here. Its permittivity in r²SCAN+rVV10 is about 270 along a and 440 along c, against a measured 90 and 167 at room temperature, and 115 and 251 at 4 K (Samara and Peercy). So it probably turns polar too readily with strain or dopants. In PBEsol even the stress-free crystal distorts, by its vibration at (½, ½, ¼), which the real one doesn't.", "A ferroelectric cell's permittivity is that of one frozen domain. So a dopant or strain that makes it more polar can lower it here, and yet raise it at room temperature, by bringing the Curie point nearer. No such permittivity has a check against measurements.", "A finer k-mesh moved a soft mode's force constant by up to 0.1 eV/Å² in rutile, anatase and SrTiO₃, which is about 3% of a permittivity of 100, and 30% of one of 1,000. Equivalent axes can differ by as much. Four cases were repeated whole on finer meshes, which moved their gaps by under 1%.", "In the first 63 repeats in Quantum ESPRESSO, with other potentials, PBEsol's 1/ε differed by a median 3%. Soft crystals differed more: KTaO₃'s permittivity was about 330 here and 2,500 there, and BaO's 109 and 75.", "A doped cell is one arrangement, and not an average over them. So the arrangement, and the cell's shape, can decide the sign of a change, and of a trend with the share.", "The learned potential slightly favours polar forms. Of the first 135 cells that were searched again from another seed, two ended lower, by 1 and 4 meV per formula unit. "], "static_permittivity_along_a_b_c": {"r²SCAN+rVV10": [45.5, 45.5, 67.0], "PBEsol": [42.0, 42.0, 60.0], "LDA": [45.7, 45.7, 65.4]}, "mean_static_permittivity": {"r²SCAN+rVV10": 52.7, "PBEsol": 48.0, "LDA": 52.3}, "principal_static_permittivities": {"r²SCAN+rVV10": [26.2, 64.7, 67.2], "PBEsol": [23.8, 60.0, 60.3], "LDA": [28.8, 62.3, 65.7]}, "optical_permittivity_along_a_b_c": {"PBEsol on the r²SCAN+rVV10 structure": [6.33, 6.33, 7.54], "PBEsol": [6.03, 6.03, 7.29], "LDA": [6.53, 6.53, 7.76]}, "along c (the most polarisable axis in PBEsol)": {"static_permittivity's_numerical_range": {"r²SCAN+rVV10": [65.5, 68.6], "PBEsol": [58.8, 61.2], "LDA": [64.0, 66.8]}, "permittivity_between_fields_of_±1_MV_per_cm": {"r²SCAN+rVV10": 67.0, "PBEsol": 60.1, "LDA": 65.5}, "polarisation_gained_in_each_field_uC_per_cm2": {"r²SCAN+rVV10": [5.74, 5.95], "PBEsol": [5.15, 5.32], "LDA": [5.66, 5.76]}, "energy_stored_in_each_field_J_per_cm3": {"r²SCAN+rVV10": [2.85, 3.0], "PBEsol": [2.56, 2.67], "LDA": [2.82, 2.89]}}, "soft_mode_along_a_b_c_per_cm": {"r²SCAN+rVV10": [210, 210, 143], "PBEsol": [204, 204, 145], "LDA": [213, 213, 190]}, "its_share_of_the_ions'_permittivity": {"r²SCAN+rVV10": [0.5, 0.5, 0.16], "PBEsol": [0.4, 0.4, 0.11], "LDA": [0.43, 0.43, 0.42]}, "the_cell's_lowest_and_highest_optical_vibration_per_cm": {"PBEsol": [56, 812]}, "gap_eV": {"r²SCAN+rVV10": 1.99, "PBEsol": 2.06, "LDA": 1.57, "HSE06": 2.92, "dielectric-dependent hybrid": 2.89}, "dielectric-dependent_hybrid's_share_of_exact_exchange": 0.149, "space_group": {"r²SCAN+rVV10": "Cm, whose arrangement is itself polar", "PBEsol": "Cm, whose arrangement is itself polar", "LDA": "Cm, whose arrangement is itself polar"}, "a_b_c_A": {"r²SCAN+rVV10": [4.77, 4.77, 3.024], "PBEsol": [4.847, 4.847, 2.995], "LDA": [4.713, 4.713, 2.997]}, "angles_deg": {"r²SCAN+rVV10": [90.0, 90.0, 85.5], "PBEsol": [90.0, 90.0, 83.7], "LDA": [90.0, 90.0, 86.2]}, "volume_per_formula_unit_A3": {"r²SCAN+rVV10": 34.3, "PBEsol": 34.97, "LDA": 33.22}, "mean_polar_shift_of_Ti_along_a_b_c_A": {"r²SCAN+rVV10": [-0.02, -0.02, 0.004], "PBEsol": [-0.033, -0.033, 0.006], "LDA": [-0.017, -0.017, 0.002]}, "polarisation_of_the_ions'_shifts_by_formal_charges_uC_per_cm2": {"r²SCAN+rVV10": 2.8, "PBEsol": 4.2, "LDA": 2.7}, "what_explains_them_in_r²SCAN+rVV10": {"by_element": {"Ti": {"mean_bond_A": 1.927, "shortest_bond_A": 1.793, "coordination": 5.3, "largest_shift_A": 0.35, "mean_PBEsol_born_charge_along_a_b_c_e": [5.53, 5.53, 6.69]}, "Bi": {"mean_bond_A": 2.278, "shortest_bond_A": 2.252, "coordination": 6.0, "largest_shift_A": 0.1, "mean_PBEsol_born_charge_along_a_b_c_e": [4.84, 4.84, 6.06]}, "O": {"largest_shift_A": 0.35, "mean_PBEsol_born_charge_along_a_b_c_e": [-2.8, -2.8, -3.39]}, "F": {"largest_shift_A": 0.12, "mean_PBEsol_born_charge_along_a_b_c_e": [-1.53, -1.53, -2.09]}}, "framework's_bonds": {"ideal": 48, "lost": 3, "new": 0}, "valence_edge": {"over_the_mean_potential_at_the_oxygen_cores_eV": 123.3, "elements'_shares": {"O": 0.59, "Bi": 0.25, "Ti": 0.15}}, "conduction_edge": {"over_the_mean_potential_at_the_oxygen_cores_eV": 125.29, "elements'_shares": {"Ti": 0.95}}}, "changes": {"from": "rutile TiO₂, stress-free", "1000 over the mean static permittivity": {"r²SCAN+rVV10": 15.9, "PBEsol": 18.7, "LDA": 15.0, "methods_agree_on_the_sign": "yes"}, "the permittivity between fields of ±1 MV/cm along the most polarisable axis": {"r²SCAN+rVV10": -237.0, "PBEsol": -354.9, "LDA": -206.5, "methods_agree_on_the_sign": "yes"}, "the gap, in eV": {"r²SCAN+rVV10": -0.22, "PBEsol": 0.19, "LDA": -0.27, "HSE06": -0.48, "dielectric-dependent hybrid": -0.11, "methods_agree_on_the_sign": "no"}}, "r²SCAN+rVV10_structure": {"cell_A": [[4.952, 4.952, 0.003], [4.58, -4.58, 0.0], [-4.768, -0.187, -6.05]], "fractional_positions": {"Ti": "0.3757 0.8825 0.7649; 0.1428 0.6284 0.2568; 0.8833 0.3643 0.7287; 0.6139 0.1228 0.2457; 0.9449 0.9914 0.9828; 0.7994 0.7502 0.5004; 0.4647 0.5090 0.0179", "Bi": "0.2650 0.2497 0.4994", "O": "0.3958 0.1944 0.8016; 0.3958 0.6072 0.8016; 0.0640 0.7519 0.5038; 0.4154 0.7490 0.4981; 0.0880 0.3092 0.1966; 0.0880 0.8874 0.1966; 0.1941 0.5010 0.0020; 0.8716 0.0625 0.7382; 0.8716 0.6757 0.7382; 0.5865 0.2497 0.4994; 0.9403 0.2528 0.5056; 0.6372 0.4388 0.2625; 0.3303 0.0084 0.0168; 0.6909 0.9989 0.9979; 0.6372 0.8236 0.2625", "F": "0.8038 0.4909 0.9818"}}, "run_times": ["a search with the learned potential PET-MAD, 3 runs (24 atoms): 76 to 147 s each on 16 vCPUs (AMD EPYC, Intel Xeon).", "a search with the learned potential PET-MAD, 3 runs (24 atoms): 122 to 220 s each on 32 vCPUs (AMD EPYC, Intel Xeon).", "PBEsol relaxation in VASP, 16 runs (24 atoms): 85 to 586 s each on 16 vCPUs (AMD EPYC, Intel Xeon).", "PBEsol forces on displaced atoms in VASP, 14 runs (24 atoms): 674 to 1,552 s each on 16 vCPUs (AMD EPYC, Intel Xeon).", "r²SCAN+rVV10 relaxation in VASP, 7 runs (24 atoms): 432 to 1,665 s each on 16 vCPUs (AMD EPYC).", "PBEsol permittivity and Born charges by perturbation theory in VASP, 3 runs (24 atoms): 643 to 1,573 s each on 16 vCPUs (AMD EPYC).", "r²SCAN+rVV10 forces on displaced atoms in VASP, 10 runs (24 atoms): 611 to 1,371 s each on 16 vCPUs (AMD EPYC, Intel Xeon).", "LDA relaxation in VASP, 4 runs (24 atoms): 110 to 887 s each on 16 vCPUs (AMD EPYC, Intel Xeon).", "LDA forces on displaced atoms in VASP, 7 runs (24 atoms): 80 to 1,034 s each on 16 vCPUs (AMD EPYC, Intel Xeon).", "r²SCAN+rVV10 relaxation under constant forces in VASP, 2 runs (24 atoms): 1,677 to 1,908 s each on 16 vCPUs (AMD EPYC, Intel Xeon).", "r²SCAN+rVV10 levels on a fine mesh in VASP (24 atoms): 839 s on 16 vCPUs (AMD EPYC).", "PBEsol relaxation under constant forces in VASP, 2 runs (24 atoms): 274 to 282 s each on 16 vCPUs (Intel Xeon).", "PBEsol levels on a fine mesh in VASP, 4 runs (24 atoms): 254 to 377 s each on 16 vCPUs (AMD EPYC, Intel Xeon).", "LDA permittivity and Born charges by perturbation theory in VASP (24 atoms): 1,136 s on 16 vCPUs (AMD EPYC).", "LDA relaxation under constant forces in VASP, 2 runs (24 atoms): 349 to 548 s each on 16 vCPUs (AMD EPYC).", "LDA levels on a fine mesh in VASP (24 atoms): 266 s on 16 vCPUs (Intel Xeon).", "HSE06 single point in VASP, 3 runs (24 atoms): 706 to 803 s each on 32 vCPUs (AMD EPYC, Intel Xeon).", "dielectric-dependent hybrid single point in VASP (24 atoms): 845 s on 32 vCPUs (AMD EPYC)."]}